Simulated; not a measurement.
{"title": "The resistivity that dilute Ar adds to Al3Sc", "method": "Plane-wave PAW DFT in our DFT code, at 570 eV with a Fermi–Dirac smearing of 0.1 eV. In a small cell of 64 sites, r²SCAN relaxed each defect from one or more shaken starts with no symmetry, and the lowest end was searched for lower electronic and magnetic states in each functional but LAK, which is run without spin, and only where r²SCAN finds no moment. A moment that gains under 0.01 eV is dropped. That form, and up to two within 0.2 eV of it, were then relaxed with their symmetry held in a large cell of 216 sites at the crystal's own lattice, which chose between them. The resistivity is that of a lone defect in the infinite metal, to all orders in the large cell's self-consistent potential (on 3×3×3 k-points), and is averaged over its equivalent sites and orientations. One at.% is one defect for each 100 of the crystal's atoms. PBEsol, RPBE and LAK take the same structure, scaled to their own volume of the crystal. It's the cold, dilute limit, with no phonons, clusters or Kondo effect, and with no spin–orbit coupling unless that is named.", "our tests": "In our r²SCAN tests on about ten symmetric defects in six good metals, a denser mesh or a smearing of 0.04 eV changed the resistivity by at most 2%, and a cell of half the size by at most 4% (or 5% for one very weak scatterer). On 28 impurities' places, about twice as many fresh starts of the same kinds found nothing lower by more than about 0.01 eV, but other kinds of start often did. The functionals' spread is no bound on the error. Where H, B, C, N, O, F, P, S, Cl or Ar stands for a host atom, it was also searched from farther off that site. That found a lower form or pair at about one site in five, as their records say. Other guests had that search only in a few roomy hosts. About 600 of the searched sites also had a wider search in VASP, which led to a still lower form or pair at about 4% of them, so some of the rest probably have one too.", "lab check": "This method passed its lab check on elemental metals. The main method differed from the measured residual resistivities of 67 solutes and vacancies, in 12 elemental metals, by 30% on average, where our limit for passing is 35%. The 6 vacancies were off by a factor of 1.6 on average (5 too high), and the 12 solutes in cobalt by a factor of 1.6 on average (11 too low). The worst was a magnetic solute, too low by a factor of 4.9 in r²SCAN, but within a quarter in three other functionals. The main method differed from 6 less certain values, among them Ru's only two, by a factor of 2.3 on average. We found no measurement for Rh, Ir or a compound.", "host": {"formula": "Al3Sc", "structure": "L12", "space group": "Pm-3m (221)", "a, b and c in r²SCAN, Å": [4.087, 4.087, 4.087]}, "defects": [{"defect": "Ar on the Sc site", "the added resistivity in the dilute limit, in µΩ·cm per at.%, as a mean over directions": {"r²SCAN": 9.39, "PBEsol": 8.99, "RPBE": 9.09, "LAK": 9.71}, "the methods' range, as % of their mean": 8, "that resistivity from the small cell, in r²SCAN": {"relaxed": 9.36, "with the host's atoms left on their sites": 8.52}, "the relaxed defect, in r²SCAN": {"nearest atoms' distances from it, Å (and those of their sites in the perfect crystal)": ["12 Al at 2.92 (2.89)"], "largest move of a host atom, Å": 0.03, "swelling of the crystal at a fixed number of sites, Å³, from the stress": 12.2, "Bader charge, e": -0.35, "host atoms' median Bader charges, e": {"Sc": 1.26, "Al": -0.42}}, "search": {"starts": 2, "of which ended in this form": 2}}, {"defect": "Ar on the Al site", "the added resistivity in the dilute limit, in µΩ·cm per at.%, as a mean over directions": {"r²SCAN": 24.6, "PBEsol": 24.9, "RPBE": 24.4, "LAK": 24.4}, "the methods' range, as % of their mean": 2, "that resistivity from the small cell, in r²SCAN": {"relaxed": 24.4, "with the host's atoms left on their sites": 21.9}, "the relaxed defect, in r²SCAN": {"nearest atoms' distances from it, Å (and those of their sites in the perfect crystal)": ["4 Sc at 2.94 (2.89)", "8 Al at 3.04 (2.89)"], "largest move of a host atom, Å": 0.15, "swelling of the crystal at a fixed number of sites, Å³, from the stress": 18.3, "Bader charge, e": -0.29, "host atoms' median Bader charges, e": {"Sc": 1.26, "Al": -0.42}}, "search": {"starts": 2, "of which ended in this form": 2}}], "where it sits": {"about": "Each place's energy over the lowest one's, in eV, with any host atom that it replaces returned to the crystal. Vibrations are left out, and this doesn't say how much dissolves. The energies depend on the host's chemical potentials, and are given at the two outer bounds, where one of its own point defects costs nothing. A compound that forms a second phase first can stop an eV or more short of either. A functional is left out if those defects lack it, or if in it they would form by themselves. A place that is lowest at both bounds is lowest at any composition, and otherwise these don't settle it.", "at the bound that is rich in Al": {"on the Sc site": {"r²SCAN": 0.0, "PBEsol": 0.0, "RPBE": 0.0}, "on the Al site": {"r²SCAN": 1.88, "PBEsol": 2.11, "RPBE": 1.72}}, "at the bound that is rich in Sc": {"on the Sc site": {"r²SCAN": 1.58, "PBEsol": 1.27, "RPBE": 1.25}, "on the Al site": {"r²SCAN": 0.0, "PBEsol": 0.0, "RPBE": 0.0}}, "halfway between those": {"on the Sc site": {"r²SCAN": 0.0, "PBEsol": 0.0, "RPBE": 0.0}, "on the Al site": {"r²SCAN": 0.15, "PBEsol": 0.42, "RPBE": 0.24}}}, "series": ["The resistivity of Ar in place of an atom in conductors for wiring", "The resistivity of foreign atoms on the Sc site of Al3Sc", "The resistivity of foreign atoms on the Al site of Al3Sc"], "structures, in r²SCAN": {"crystal": {"primitive vectors, Å": [[4.0871, 0.0, 0.0], [0.0, 4.0871, 0.0], [0.0, 0.0, 4.0871]], "atoms, Å": ["Sc 0 0 0", "Al 0 2.0435 2.0435", "Al 2.0435 0 2.0435", "Al 2.0435 2.0435 0"], "supercell, in primitive vectors": [[3, 0, 3], [0, 3, 3], [-3, 0, 3]]}, "Ar on the Sc site": {"place in the crystal, Å": [0.0, 0.0, 0.0], "nearest atoms, from there": ["Ar 0 0 0", "Al -2.066 -2.066 0", "Al 0 2.066 2.066", "Al 2.066 0 2.066", "Al 2.066 2.066 0", "Al 0 2.066 -2.066", "Al 2.066 0 -2.066", "Al 0 -2.066 -2.066", "Al 0 -2.066 2.066", "Al 2.066 -2.066 0", "Al -2.066 0 -2.066", "Al -2.066 0 2.066", "Al -2.066 2.066 0", "Sc 4.104 0 0", "Sc 0 0 4.104", "Sc 0 0 -4.104", "Sc 0 4.104 0", "Sc 0 -4.104 0", "Sc -4.104 0 0"]}, "Ar on the Al site": {"place in the crystal, Å": [0.0, 2.044, 2.044], "nearest atoms, from there": ["Ar 0 0 0", "Sc 0 -2.08 -2.08", "Sc 0 -2.08 2.08", "Sc 0 2.08 2.08", "Sc 0 2.08 -2.08", "Al -2.127 0 2.172", "Al 2.127 -2.172 0", "Al 2.127 0 -2.172", "Al 2.127 0 2.172", "Al 2.127 2.172 0", "Al -2.127 -2.172 0", "Al -2.127 0 -2.172", "Al -2.127 2.172 0", "Al 0 0 4.061", "Al 0 0 -4.061", "Al 0 4.061 0", "Al 0 -4.061 0", "Al 4.063 0 0", "Al -4.063 0 0", "Sc 4.101 -2.05 -2.05", "Sc 4.101 2.05 -2.05", "Sc 4.101 2.05 2.05", "Sc -4.101 -2.05 2.05", "Sc 4.101 -2.05 2.05", "Sc -4.101 -2.05 -2.05", "Sc -4.101 2.05 -2.05", "Sc -4.101 2.05 2.05"]}}, "run_times": ["r²SCAN relaxation of the perfect crystal in our DFT code (4 atoms): 6 s on 8 vCPUs (AMD EPYC).", "r²SCAN relaxations from several starts, without symmetry, in our DFT code, 2 runs (64 atoms): 255 to 359 s each on 16 vCPUs (AMD EPYC, Intel Xeon).", "r²SCAN search for lower electronic states in our DFT code, 2 runs (64 atoms): 119 to 240 s each on 16 vCPUs (AMD EPYC, Intel Xeon 6975P-C).", "PBEsol stresses of the perfect crystal, for its volume, in our DFT code (4 atoms): 9 s on 8 vCPUs (AMD EPYC).", "PBEsol search for lower electronic states in our DFT code, 2 runs (64 atoms): 53 to 64 s each on 16 vCPUs (AMD EPYC, Intel Xeon).", "RPBE stresses of the perfect crystal, for its volume, in our DFT code (4 atoms): 8 s on 8 vCPUs (AMD EPYC).", "RPBE search for lower electronic states in our DFT code, 2 runs (64 atoms): 50 s each on 16 vCPUs (AMD EPYC, AMD EPYC 9R45).", "r²SCAN relaxation in our DFT code, 2 runs (216 atoms): 94 to 116 s each on 16 vCPUs (Intel Xeon, Intel Xeon Platinum 8375C).", "r²SCAN residual resistivity in our DFT code, 6 runs (64 to 216 atoms): 29 to 301 s each on 16 vCPUs (AMD EPYC, Intel Xeon, Intel Xeon Platinum 8488C).", "PBEsol residual resistivity in our DFT code, 2 runs (216 atoms): 199 to 239 s each on 16 vCPUs (Intel Xeon).", "RPBE residual resistivity in our DFT code, 2 runs (216 atoms): 256 to 297 s each on 16 vCPUs (AMD EPYC 9755, Intel Xeon 6975P-C).", "LAK stresses of the perfect crystal, for its volume, in our DFT code (4 atoms): 9 s on 8 vCPUs (AMD EPYC).", "LAK residual resistivity in our DFT code, 2 runs (216 atoms): 244 to 320 s each on 16 vCPUs (Intel Xeon, Intel Xeon 6975P-C).", "r²SCAN single point on the perfect supercell in our DFT code, 2 runs (64 to 216 atoms): 6 to 13 s each on 16 vCPUs (AMD EPYC).", "PBEsol single point on the perfect supercell in our DFT code (216 atoms): 13 s on 16 vCPUs (AMD EPYC).", "RPBE single point on the perfect supercell in our DFT code (216 atoms): 12 s on 16 vCPUs (AMD EPYC).", "r²SCAN stresses of the perfect crystal, for its volume, in our DFT code (4 atoms): 10 s on 8 vCPUs (AMD EPYC)."]}